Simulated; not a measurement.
{"formula": "C6H7BrO3", "space_group": "P2_12_12_1", "property": "point defect", "of": {"defect": "O vacancy", "site": ["O", "4a", 0.1795, 0.5268, 0.7352]}, "method": {"name": "HSE06 supercell at one k-point, with the atoms held where r²SCAN+rVV10 left them after a search in PBEsol, and corrected for its size", "program": "VASP 6.6.1, with our DFT code for the band gap and the permittivities, and pydefect 0.10.1 for the correction", "known_error": "Seven anion vacancies' levels were 0.5 eV from measured ones on average."}, "notes": ["The remaining notes are on the crystal's structure and ground state.", "In a crystal of molecules, the gap in r²SCAN+rVV10 was typically 35 to 45% narrower than by G₀W₀ in our tests."], "caution": "Some of these results are doubtful; see the notes after them.", "values": {"host_band_gap_eV": 5.37, "stable_charges": [0], "transition_levels": []}, "structure": {"cell": {"a": 6.341, "b": 8.372, "c": 12.366}, "sites": [["C", "4a", 0.0235, 0.1794, 0.1755], ["C", "4a", 0.0422, 0.5949, 0.4089], ["C", "4a", 0.1025, 0.4437, 0.8282], ["C", "4a", 0.1147, 0.7229, 0.2307], ["C", "4a", 0.1725, 0.3553, 0.7331], ["C", "4a", 0.2374, 0.4643, 0.9278], ["H", "4a", 0.0653, 0.9589, 0.6573], ["H", "4a", 0.0922, 0.2513, 0.3917], ["H", "4a", 0.0552, 0.3065, 0.6779], ["H", "4a", 0.1363, 0.8533, 0.23], ["H", "4a", 0.1842, 0.2231, 0.1806], ["H", "4a", 0.1672, 0.3969, 0.9949], ["H", "4a", 0.1613, 0.6483, 0.0226], ["O", "4a", 0.0158, 0.6733, 0.132], ["O", "4a", 0.1795, 0.5268, 0.7352], ["O", "4a", 0.2369, 0.6296, 0.9536], ["Br", "4a", 0.1533, 0.0412, 0.9791]], "relaxed_in": "r²SCAN+rVV10", "starting_structure": "a measured one from the Crystallography Open Database"}, "ground_state": {"method": "r²SCAN+rVV10", "program": "our DFT code", "energy_above_hull_meV_per_atom": 347, "magnetic_order": "none"}, "notes_on_the_results": {"notes": ["Charges from +2 to −2 were calculated, in a supercell of 136 atoms whose images lie 10.5 Å apart. There, at one mean-value k-point, away from Γ, VASP relaxed twelve defect structures with PBEsol, and then, with r²SCAN+rVV10, the best at each charge that the defect held. A relaxation stops, often at its first step in the second functional, once it is predicted to gain under 4 meV more in the first or 8 meV in the second, and that gain is counted. One that runs out of steps may have up to 50 meV left. The size correction (after Kumagai and Oba) uses a static permittivity of 3.1 to 4.1 by axis. Of three sites it is on the one that is lowest at a charge of 0, by 0.91 and 0.99 eV in PBEsol. Its other charges were started only there, and on another site its levels may differ.", "VASP then ran HSE06 on two of the defect's structures and on the perfect cell, with the atoms held. Those are the states that were stable in r²SCAN or might become so, and the hybrid hasn't tested any other charge. The valence-band top is the perfect cell's highest level, moved by r²SCAN's step from its k-point to the true top, and the gap of 5.4 eV is HSE06's by our DFT code.", "The defect is neutral at every Fermi level, with no level found in the gap. No positive state was found to be stable in the gap. No negative state was found to be stable in the gap (though the crossing (0/−1) lies only 0.36 eV inside the conduction band).", "Counting from the valence-band top, the study from r²SCAN+rVV10's energies, in the same gap, has no level in the gap.", "At a charge of 0, its 2 nearest C (at first 1.43 Å away) move about 0.05 Å outwards.", "HSE06 often makes so wide a gap too narrow, by a few tenths of an eV or, in the widest, by over 2 eV, so levels may lie further from one edge or both than is given, and one just inside the true gap may be missed.", "The remaining notes are on the crystal's structure and ground state.", "Its volume ends 5% smaller than in the measured structure from which it began. The calculation leaves out thermal and zero-point expansion."]}, "run_times": {"this_property": ["Our DFT code, r²SCAN single point, 2 runs (68 atoms): 13 s (18 k-points) and 17 s (72 k-points) on 16 vCPUs.", "Our DFT code, r²SCAN single point with band energies, 3 runs (68 atoms): from 9 s (18 k-points, bands at 4 k-points) to 26 s (18 k-points, bands at 36 k-points) on 16 vCPUs (AMD EPYC), summing to 53 s.", "Our DFT code, HSE06 single point (68 atoms, 12 k-points): 82 s on 32 vCPUs (Intel Xeon).", "Our DFT code, r²SCAN DFPT Γ-point phonons, permittivity and Born charges with their ground state (68 atoms, 18 k-points, further k-points of its own for the field's response): 2.6 min on 16 vCPUs (AMD EPYC).", "pydefect, finite-size charge corrections, 10 runs: 2 to 4 s each on 4 vCPUs (AMD EPYC), summing to 22 s.", "Its runs, timed or not, include those on the perfect crystal, and the semilocal search for the defect's structures."]}}